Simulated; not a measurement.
{"step": "SiH4* → SiH3* + H*", "covered_by": "N(CH3)2*, 5 in the cell, or 3.7 a nm²", "face": "Mo₃Si(110)", "about": "Part of a network of reactions for the thermal atomic layer deposition of Mo3Si on itself. The slab was cut from the crystal at rev-vdW-DF2's lattice (a = 4.891 Å), and is 6.7 Å thick, with its lowest 44% of atoms held and Si outermost. In rev-vdW-DF2 it had the lowest surface energy of 15 endings of 5 low-index faces that aren't polar, each in its smallest cell, at chemical potentials midway between those of the film's equilibria with its two neighbouring solids. In rev-vdW-DF2's tests of this slab with Cl, CO and an adatom, a finer k-mesh than the energies' moved an energy of adsorption by up to 0.008 eV (0.5%), a wider cell (where the site was the same) by 0.005 eV (0.3%), and more held layers by 0.05 eV (3.1%), where the percentages are of those energies' mean size.", "method": "Plane-wave PAW DFT in our DFT code. rev-vdW-DF2 made the structures and vibrations, from starts that learned potentials proposed, and r²SCAN+rVV10, optB88-vdW and RPBE are single points on those structures. optB88-vdW is close kin to rev-vdW-DF2, so their agreement shows little. RPBE has no dispersion, so it binds large fragments too weakly, to the slab and to each other. A star marks what is adsorbed. Energies are electronic, with no zero-point energy unless they say so. PET-MAD ran with D3 dispersion. The slab is Mo48Si24, with its lowest 32 atoms held, in a cell of 1.35 nm² by 22.5 Å, with a dipole correction. Its k-mesh is 2×2 shifted for structures and 3×3 shifted for energies, which are extrapolated from a Gaussian smearing of 0.2 eV. Each energy had a search for lower electronic states. rev-vdW-DF2's also tested for a magnet, and the other methods have spin only where it found one. In a bond or a structure the slab's atoms are marked (s) and the layer's (l), and z is from the slab's highest atom under the layer alone. Atoms count as bonded within 1.22 times the sum of their covalent radii plus 0.1 Å, and hollows of different stacking aren't told apart. Wavenumbers are with the slab held still, so by the reduced mass the stretch of a bond to one of its atoms is too low, by up to about half where that atom is much the lighter. The layer is held still too, so the stretch of a heavy atom's bond to one of its light atoms can be several times too low. The layer's copies are spectators, and whatever the equation names is added to them. Every structure has that same count, which stay whole on the slab but are arranged anew, and its energy is taken against the layer alone, as its own search arranged it, which needn't be the lowest way. What is added can squeeze the spectators into the rest of a small cell, which can cost more than on a wide face at this coverage. Only a metal atom that is added, bare or in a complex, may bond to spectators, and not if one of its ligands is their like. Any other bond to one counts as another species, and so as another step. Whether such a layer would form, or last at a process's temperature, isn't tested here. Each reactant and product is at its lowest found, in a cell of its own with the whole layer. But SiH4* was sought by landing the free molecule, so a lower form may lie behind a barrier. A path may pass through such a form, and the values still count from the given one.", "the_layer_alone_in_rev-vdW-DF2": {"copies_by_their_bonds": {"N to 1 Mo and 1 Si": 3, "N to 1 Si": 2}}, "search": "The learned potential PET-MAD began 18 scans and 40 guesses with the bonds half made, tried tops in 64 further arrangements of the spectators, and refined the lowest. DFT tried 3 of its lowest paths, and a lower one may exist. Moves between sites, of the spectators too, are taken to be faster than the step.", "known_errors": ["Against 15 barriers of small molecules on Ru, Rh, Ir and NiAl, derived from measurements (three are those of functionals that match molecular beams, one of them RPBE), the mean absolute error was 0.41 eV (46% of the mean size) in rev-vdW-DF2, 0.50 (55%) in r²SCAN+rVV10, 0.35 (39%) in optB88-vdW and 0.16 (18%) in RPBE. On average rev-vdW-DF2 put the 7 from the gas 0.56 eV (77%) too low, the 5 splittings on the surface 0.29 eV (31%) too low and the 3 recombinations 0.28 eV (22%) too high. In rev-vdW-DF2, 29 differences between them of over 0.2 eV (0.87 on average) were 58% off, and 86% had the right sign. So rev-vdW-DF2 missed our pass mark (0.2 eV and 25%, with differences under 50% off and 85% right in sign). RPBE met it. Trends between faces are barely tested. No measured case had a halogen, a precursor or a large ligand, or was on Mo or a silicide.", "That check is of clean faces. Among spectators only two values were checked, water's binding among O on Ru and CO's barrier to burning among O on Rh (with 0.44 of a layer, against the measured 0.5), and the mean absolute error was 0.18 eV (20% of the mean size) in rev-vdW-DF2, 0.33 (37%) in r²SCAN+rVV10, 0.18 (21%) in optB88-vdW and 0.27 (30%) in RPBE. These are too few for a pass.", "A lower arrangement may exist. A fragment that is no step's reactant has seldom had such a start.", "Of 161 random states and tops on covered faces, a search twice as long from another seed found one lower by over 0.1 eV for 29 (18%), by 1.12 eV at most, and only a higher one for 25. It found one for 1 of the 2 that had none.", "In 14 random cases with no spin in the narrower cells, VASP's r²SCAN+rVV10 gave the saddles' heights over their two ends within 0.008 eV of this program's on average (1.0% of their mean size), and 0.04 eV at worst."], "outcome": "The top is a saddle that was converged on DFT's forces, with a negative curvature along its mode. DFT relaxations from its two sides gave the structures before and after it. Those could stop at 0.05 eV/Å, so either may be a shelf and no true minimum.", "top_above_the_reactants_eV": {"covered": {"rev-vdW-DF2": 0.35, "r²SCAN+rVV10": 0.46, "optB88-vdW": 0.34, "RPBE": 0.42, "range": "0.12 eV, 31% of their mean size (0.12 eV without RPBE)"}, "clean": {"rev-vdW-DF2": 0.2, "r²SCAN+rVV10": 0.23, "optB88-vdW": 0.21, "RPBE": 0.2}}, "top_above_the_free_molecule_eV": {"covered": {"rev-vdW-DF2": -0.68, "r²SCAN+rVV10": -0.74, "optB88-vdW": -0.63, "RPBE": 0.07, "range": "0.81 eV, 153% of their mean size (0.11 eV without RPBE)", "signs": "differ, but only by RPBE's"}, "clean": {"rev-vdW-DF2": -1.19, "r²SCAN+rVV10": -1.29, "optB88-vdW": -1.05, "RPBE": -0.63}}, "top_above_the_products_eV": {"covered": {"rev-vdW-DF2": 0.05, "r²SCAN+rVV10": 0.17, "optB88-vdW": -0.03, "RPBE": -0.21, "range": "0.38 eV, 330% of their mean size (0.20 eV without RPBE)"}, "clean": {"rev-vdW-DF2": 0.07, "r²SCAN+rVV10": 0.17, "optB88-vdW": -0.04, "RPBE": -0.03}}, "reaction_energy_eV": {"covered": {"rev-vdW-DF2": 0.3, "r²SCAN+rVV10": 0.3, "optB88-vdW": 0.37, "RPBE": 0.63, "range": "0.33 eV, 82% of their mean size (0.07 eV without RPBE)", "signs": "agree"}, "clean": {"rev-vdW-DF2": 0.13, "r²SCAN+rVV10": 0.06, "optB88-vdW": 0.25, "RPBE": 0.23}}, "rise_of_the_top_from_the_clean_face_eV": {"rev-vdW-DF2": 0.52, "r²SCAN+rVV10": 0.54, "optB88-vdW": 0.42, "RPBE": 0.7, "range": "0.28 eV, 51% of their mean size (0.12 eV without RPBE)", "signs": "agree"}, "entrance": "PET-MAD pressed the molecule through the layer onto the slab and lifted it off in several ways, and DFT relaxed only the highest point of the lowest one or two, with the height of its centre held and springs that keep its bonds from stretching far, which can raise it. A point whose layer then moved by over 0.8 Å is passed over, so the easiest way in may be lower. It lay 2.8 Å from the slab, and at 0.01 eV against the free molecule in rev-vdW-DF2. So no clear barrier over the gas was seen, but the potential may hide one further in. The layer moved by up to 0.6 Å in that relaxation, so a point further in may lie higher.", "rates": {"about": "By transition-state theory, at kT/h over the highest in free energy of the top and the two sides, with no tunnelling, diffusion or count of equivalent paths. Where two fragments meet, a constant is per site, and is to be multiplied by both coverages. The adsorbate's atoms vibrate harmonically on a rigid slab, with imaginary modes and those under 50 cm⁻¹ raised to that, which understates the entropy of what is loosely bound. They leave out the layer's own vibrations and the entropy of its arrangements.", "°C": [200, 300, 400], "forward": {"rev-vdW-DF2_zero_point_change_to_the_top_eV": -0.09, "rev-vdW-DF2_prefactor_over_the_top_at_300_°C_per_s": "1.2e+13", "log10_rate_constant_per_s": {"rev-vdW-DF2": [10.1, 10.7, 11.1], "r²SCAN+rVV10": [9.0, 9.8, 10.3], "optB88-vdW": [9.4, 10.1, 10.6], "RPBE": [6.5, 7.7, 8.6], "range": [3.6, 3.0, 2.5], "range_without_RPBE": [1.1, 0.9, 0.8]}}, "backward": {"rev-vdW-DF2_zero_point_change_to_the_top_eV": -0.06, "rev-vdW-DF2_prefactor_over_the_top_at_300_°C_per_s": "1.2e+13", "log10_rate_constant_per_s": {"rev-vdW-DF2": [13.0, 13.1, 13.1], "r²SCAN+rVV10": [11.9, 12.1, 12.3], "optB88-vdW": [13.0, 13.1, 13.1], "RPBE": [13.0, 13.1, 13.1], "range": [1.1, 1.0, 0.8], "range_without_RPBE": [1.1, 1.0, 0.8]}}, "from_the_gas": {"about": "Of an ideal gas that is trapped at every collision, and then either leaves or takes this step, on 15 sites a nm². It assumes a free way to where the path begins, which may be a ready hole in the layer, so the real chance may be orders of magnitude lower.", "collisions_per_site_and_s_at_10_Pa": [14000.0, 13000.0, 12000.0], "log10_chance_per_collision_if_the_way_in_is_free": {"rev-vdW-DF2": [0.0, 0.0, 0.0], "r²SCAN+rVV10": [0.0, 0.0, 0.0], "optB88-vdW": [0.0, 0.0, 0.0], "RPBE": [-6.9, -6.2, -5.7], "range": [6.9, 6.2, 5.7], "range_without_RPBE": [0.0, 0.0, 0.0]}}}, "in_rev-vdW-DF2": {"apart": {"SiH4*": "Si to 2 Mo and 2 Si; H to 1 Mo (×2)", "H*": "H to 3 Mo", "SiH3*": "Si to 2 Mo and 2 Si; H to 1 Mo"}, "along_the_path": {"before": {"eV_against_the_top_on_the_structures_mesh": -0.2, "parting_Si1–H4_Å": 1.7, "bonded": "Si to 2 Mo and 2 Si; H to 1 Mo (×2)"}, "top": {"eV_against_the_top_on_the_structures_mesh": 0.0, "parting_Si1–H4_Å": 2.35, "bonded": "Si to 2 Mo and 2 Si; H to 1 Mo (×2)"}, "after": {"eV_against_the_top_on_the_structures_mesh": -0.04, "parting_Si1–H4_Å": 2.73, "bonded": "Si to 2 Mo and 2 Si; H to 1 Mo; H to 1 Mo and 1 Si"}}, "at_the_top": {"bonds_to_the_slab_Å": {"Si1–Mo(s)": [2.54, 2.69], "Si1–Si(s)": [2.72, 2.79], "H3–Mo(s)": [1.85], "H4–Mo(s)": [1.79]}, "own_bonds_Å": {"Si1–H2": 1.51, "Si1–H3": 1.69, "Si1–H5": 1.51}, "bader_charge_e": -0.55, "bader_charges_e": {"Si1": 1.62, "H2": -0.65, "H3": -0.56, "H4": -0.31, "H5": -0.65}, "work_function_eV": {"the_layer_alone": 3.42, "with_it": 3.77}, "wavenumbers_cm-1": "531i 166 195 302 499 518 554 663 685 950 1213 1440 1590 2004 2053", "to_the_nearest_spectators_Å": ["H2–H(l) 2.09", "H5–H(l) 2.50", "Si1–H(l) 2.95"], "structure_Å": "Si1 0.00 0.00 1.49; H2 1.13 0.26 2.46; H3 -0.51 1.59 1.23; H4 1.01 -2.05 0.94; H5 -1.15 -0.29 2.44; Mo(s) 0.43 -1.36 -0.61; Mo(s) -0.42 1.63 -0.61; Si(s) -2.00 -0.55 -0.27; Si(s) 2.00 0.85 -0.26; H(l) 3.17 0.69 2.46; H(l) -3.56 -0.97 2.31; H(l) -1.25 -2.67 1.67"}}, "notes": ["Where a top lies below the reactants or the products, the barrier is only the rise to the higher of those."], "run_times": ["a search for a fragment's layers with the learned potential PET-MAD (162 atoms): 3,865 s on 16 vCPUs (AMD EPYC).", "anneals by molecular dynamics, and relaxations with a learned potential, and not DFT (117 atoms): 123 s on one shared H100.", "relaxations with a learned potential, and not DFT (117 atoms): 2 s on one shared H100.", "rev-vdW-DF2 relaxation of a slab in our DFT code, 5 runs (117 atoms): 153 to 690 s each on 16 vCPUs (AMD EPYC, Intel Xeon).", "rev-vdW-DF2 single point on a slab in our DFT code, with a search for lower electronic states, 4 runs (117 to 122 atoms): 31 to 616 s each on 16 vCPUs (AMD EPYC, Intel Xeon).", "a search for a fragment's poses with the learned potential PET-MAD (77 atoms): 244 s on 16 vCPUs (AMD EPYC).", "a search for a step's saddles with the learned potential PET-MAD, 2 runs (77 to 122 atoms): 805 to 1,259 s each on 16 vCPUs (AMD EPYC).", "a search for a fragment's poses among spectators with the learned potential PET-MAD (122 atoms): 1,269 s on 16 vCPUs (AMD EPYC).", "rev-vdW-DF2 search for a saddle and its ends in our DFT code, with the learned potential PET-MAD choosing the steps (122 atoms): 1,656 s on 16 vCPUs (Intel Xeon).", "r²SCAN+rVV10 single point on a slab in our DFT code, with a search for lower electronic states, 2 runs (117 to 122 atoms): 265 to 651 s each on 16 vCPUs (AMD EPYC, Intel Xeon).", "optB88-vdW single point on a slab in our DFT code, with a search for lower electronic states, 2 runs (117 to 122 atoms): 49 to 50 s each on 16 vCPUs (AMD EPYC).", "RPBE single point on a slab in our DFT code, with a search for lower electronic states, 2 runs (117 to 122 atoms): 46 to 68 s each on 16 vCPUs (AMD EPYC, Intel Xeon).", "rev-vdW-DF2 force constants of an adsorbate by finite differences in our DFT code (122 atoms): 666 s on 16 vCPUs (Intel Xeon)."]}